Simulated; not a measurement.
{"formula": "Ag2CdSnSe3S", "space_group": "Cm", "property": "point defect", "of": {"defect": "Se vacancy", "site": ["Se", "2a", 0.6324, 0, 0.2278]}, "method": {"name": "DD-RSH-CAM supercell at one k-point, with the atoms held where r²SCAN+rVV10 left them after a search in PBEsol, and corrected for its size", "program": "VASP 6.6.1, with our DFT code for the band gap and the permittivities, our DFT code for the step to the valence-band top, and pydefect 0.10.1 for the correction", "known_error": "Seven anion vacancies' levels were 0.2 eV from measured ones on average. Any check of this hybrid's levels against measurement, here or in the notes, used r²SCAN's step from the supercell's highest filled level to the valence-band top. None was repeated with the hybrid's own step, which is used here. That step is calculated in our DFT code, and is taken to be the same in VASP."}, "notes": ["Those differ slightly, which adds to the error of any difference between the runs, and can by itself fail a check.", "Only the nearest neighbours are listed, so longer bonds may be left out.", "The remaining notes are on the crystal's structure and ground state.", "r²SCAN+rVV10 puts Cu's and Ag's filled d levels too high, so such a compound's gap is typically 0.6 to 1.1 eV too narrow, and can close."], "caution": "Some of these results are doubtful; see the notes after them.", "values": {"host_band_gap_eV": 1.11, "stable_charges": [2, 0], "further_charges_may_be_stable": true, "transition_levels": [{"charges": "+2/0", "above_valence_band_eV": 0.33, "below_conduction_band_eV": 0.78}]}, "structure": {"cell": {"a": 8.29, "b": 8.4, "c": 7.368, "beta": 123.9}, "sites": [["Ag", "4b", 0, 0.2329, 0], ["Cd", "2a", 0.4971, 0, 0.4806], ["Sn", "2a", 1.0028, 0, 0.4867], ["Se", "2a", 0.6324, 0, 0.2278], ["Se", "4b", 0.1202, 0.2434, 0.7351], ["S", "2a", 0.1245, 0, 0.253]], "relaxed_in": "r²SCAN+rVV10", "starting_structure": "a calculated one from the Open Quantum Materials Database"}, "ground_state": {"method": "r²SCAN+rVV10", "program": "our DFT code", "energy_above_hull_meV_per_atom": 18, "magnetic_order": "none"}, "notes_on_the_results": {"notes": ["Charges from +2 to 0 were calculated, in a supercell of 48 atoms whose images lie 11.2 Å apart. There, at one mean-value k-point, away from Γ, VASP relaxed eight defect structures with PBEsol, and then, with r²SCAN+rVV10, the best at each charge that the defect held. A relaxation stops, often at its first step in the second functional, once it is predicted to gain under 4 meV more in the first or 8 meV in the second, and that gain is counted. One that runs out of steps may have up to 50 meV left. The size correction (after Kumagai and Oba) uses a static permittivity of 9.9 to 11.5 by axis, from our DFT code's perturbation theory with r²SCAN. That functional gives this crystal a direct gap of only 0.28 eV, so the permittivity is a rough one, from a coarse k-mesh that avoids the points of high symmetry. Of two sites it is on one that may not be the lowest, since their order in PBEsol at a charge of +2 turns on where the size correction is centred. Its other charges were started only there, and on another site its levels may differ.", "VASP then ran DD-RSH-CAM on three of the defect's structures and on the perfect cell, with the atoms held. Those are the states that were stable in r²SCAN or might become so, and the hybrid hasn't tested any other charge. The valence-band top is the perfect cell's highest level, moved by DD-RSH-CAM's own step from its k-point to the true top, and the gap of 1.1 eV is DD-RSH-CAM's by our DFT code. These values leave out spin–orbit coupling, which narrows the ground state's gap by 0.03 eV. The step from the perfect cell's highest filled level to the valence-band top is 0.23 eV, by two DD-RSH-CAM runs in our DFT code on r²SCAN+rVV10's structures: the perfect supercell at its one k-point, and the crystal's own cell on a k-mesh. Having only one k-point shifts that level, usually downwards through the exact exchange, and counting the step from it cancels that error. DD-RSH-CAM's share of exact exchange falls from 100% at short range to 11% at long range, which is the inverse of the crystal's electronic permittivity, and is half way between at 0.4 Å.", "As the Fermi level rises through the gap, the defect's charge goes from +2 to 0. (+2/0) lies 0.33 eV above the valence-band top and 0.78 eV below the conduction-band bottom. It takes more than one electron at once (negative U), and there the charge +1 lies 0.29 eV higher. No negative state was found to be stable in the gap.", "Counting from the valence-band top, the study from r²SCAN+rVV10's energies, in HSE06's gap of 0.8 eV, has (+2/0) at 0.11 eV. That puts (+2/0) 0.71 eV below HSE06's conduction-band bottom.", "At a charge of +2, one Sn atom nearby moves 1.2 Å away from the site, and then has 1 S at 2.41 Å and 2 Se at 2.50 Å. At a charge of 0, its nearest Sn (at first 2.56 Å away) moves about 0.6 Å inwards, its 2 nearest Ag (at first 2.65 Å away) move about 0.65 Å outwards, and its nearest Cd (at first 2.66 Å away) moves about 0.8 Å outwards.", "No run was made at a negative charge, since the search stops where PBEsol shows no level of the defect's own for more electrons, so such a state isn't ruled out."]}, "run_times": {"this_property": ["Our DFT code, r²SCAN DFPT permittivity and Born charges with their ground state (8 atoms, 180 k-points, further k-points of its own for the field's response): 6.3 min on 4 vCPUs (Intel Xeon 6975P-C).", "Our DFT code, RPA@r²SCAN dielectric matrix at one q-point with its ground state (8 atoms, 4 k-points, 888 empty bands, 150 eV screening cutoff): 22 s on 16 vCPUs (AMD EPYC).", "Our DFT code, DD-RSH-CAM single point (8 atoms, 75 k-points): 92 s on 16 vCPUs (AMD EPYC).", "Our DFT code, DD-RSH-CAM's screened stand-in single point with band energies (8 atoms, 75 k-points, bands at 1 k-point): 2.8 min on 16 vCPUs (AMD EPYC).", "Our DFT code, r²SCAN single point, 2 runs (8 atoms): 12 s (45 k-points) and 30 s (180 k-points) on 4 vCPUs (AMD EPYC).", "Our DFT code, r²SCAN single point with band energies (8 atoms, 120 k-points, bands at 172 k-points): 19 s on 16 vCPUs (AMD EPYC).", "Our DFT code, r²SCAN single point with band energies, 2 runs (8 atoms): 17 s (100 k-points, bands at 4 k-points) and 21 s (120 k-points, bands at 5 k-points) on 4 vCPUs (AMD EPYC).", "Our DFT code, HSE06 single point with band energies, 2 runs (8 atoms, 75 k-points): 1.8 min (bands at 1 k-point) and 2.6 min (bands at 5 k-points) on 16 vCPUs.", "Our DFT code, HSE06 single point (8 atoms, 75 k-points): 2.3 min on 16 vCPUs (Intel Xeon).", "Our DFT code, r²SCAN DFPT permittivity and Born charges with their ground state (8 atoms, 45 k-points): 2.2 min on 16 vCPUs (AMD EPYC).", "Our DFT code, r²SCAN DFPT Γ-point phonons with their ground state (8 atoms, 45 k-points): 7.6 min on 16 vCPUs (AMD EPYC).", "pydefect, finite-size charge corrections, 12 runs: 2 to 3 s each on 4 vCPUs, summing to 26 s.", "Our DFT code, DD-RSH-CAM single point of the perfect supercell for the step to the valence-band top (48 atoms, 1 k-point): 16 s on 16 vCPUs (Intel Xeon).", "Our DFT code, DD-RSH-CAM single point with band edges for the step to the valence-band top (8 atoms, 100 k-points): 20 s on 16 vCPUs (Intel Xeon).", "Its runs, timed or not, include those on the perfect crystal, and the semilocal search for the defect's structures."]}}